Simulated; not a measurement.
{"formula": "CoNpF6", "space_group": "R-3m", "property": "magnetic ordering temperature, exchange couplings and magnons", "method": {"name": "r²SCAN+U (U = 2.3 eV on Co and 1 eV on Np) fit to collinear orders' energies, with a classical Monte Carlo", "program": "The DFT code and UppASD 6.0.2", "known_error": "On oxides and fluorides with a U it was mostly too low, and came within a quarter of the measured ordering temperature for 7 of 9 in our first test but only 1 of 11 in a second, where it gave 0.1 to 2 times the measured one, and it was far too high for a ferromagnetic iodide."}, "notes": ["The couplings are from the energies of collinear orders, with the relaxed crystal held. 15 runs were made, in cells of up to 32 atoms. The k-meshes have 16 to 64 points.", "The Curie–Weiss temperature is much rougher than an ordering temperature, and can have the wrong sign where couplings compete.", "With the same couplings, quantum spins S would have mean-field and Curie–Weiss temperatures (S + 1)/S times as large as these classical ones.", "With a U the couplings and magnons may still be too strong. Classical spins order too low, which can hide that in the temperature.", "The remaining notes are on the crystal's structure and ground state.", "The ground state's moments on neptunium are the spins alone, without the orbital moments that spin–orbit coupling brings. The real moments on neptunium, and their order, may be quite different, or they may vanish.", "An order of f orbitals can distort a crystal far more here than it really does.", "In our tests on five chlorides and bromides, the gap in r²SCAN with a U was up to 1.5 eV too narrow. We have tested no fluoride, whose gap may be several eV too narrow.", "r²SCAN+U can choose the wrong magnetic order, or give one to a crystal that really has none."], "caution": "Some of these results are doubtful; see the notes after them.", "structure": {"cell": {"a": 5.972, "c": 14.405}, "sites": [["Co", "3a", 0, 0, 0], ["Np", "3b", 0, 0, 0.5], ["F", "18h", 0.1617, 0.8383, 0.0797]], "relaxed_in": "r²SCAN+U (U = 2.3 eV on Co and 1 eV on Np)", "starting_structure": "a calculated one from the Alexandria database"}, "values": {"curie_temperature_K": null}, "ground_state": {"method": "r²SCAN+U", "program": "dft", "energy_above_hull_meV_per_atom": 53, "magnetic_order": "ferromagnetic"}, "notes_on_the_results": {"notes": ["Because of the f moments of Np, none of the figures below is given as a value.", "They are fitted to E = −Σ J e·e over pairs of unit vectors, so a positive J favours parallel spins. There are 7 couplings, out to 7.3 Å, which take in those of longer bonds. Of the couplings, 6 are too small to tell from none, and taken as none. The fit misses the energies by 0.08 meV per spin, where those energies span 21 meV per spin. The spins are Co 3.0 and Np 3.0 μB, by the orders' net moments. Spin–orbit coupling is left out, and the functional describes the f moments of Np badly, so what follows may be far from the truth.", "The chief couplings in meV, each with the first atom's number of such neighbours: Co–Np +3.54 (6 at 4.20 Å).", "All of one atom's couplings add up to: Co +21.3, Np +21.3 meV.", "In the model this order is stable against every small turn, so no spiral, canting or other order lies lower.", "In a classical Monte Carlo (UppASD) it orders at 59 K, against 82 K in mean field. The Curie–Weiss temperature is +82 K for these classical spins.", "Magnons, by UppASD's linear spin-wave theory without anisotropy: their band is 28 meV wide, and the stiffness D of ħω = Dq² is 42 meV Å². That is an exchange stiffness A of 0.68 pJ/m.", "The remaining notes are on the crystal's structure and ground state.", "The crystal's relaxation began in space group Fm-3m with 8 atoms in the primitive cell, and didn't keep that symmetry."]}, "run_times": {"this_property": ["r²SCAN+U single point, 9 runs (spin-polarised): from 12 s (8 atoms, 4×4×4 k-mesh) to 52 s (16 atoms, 36 k-points) on 4 vCPUs (Intel Xeon), summing to 4.8 min.", "r²SCAN+U single point, 6 runs (32 atoms, 16 k-points, spin-polarised): 20 to 45 s each on 16 vCPUs, summing to 3.3 min.", "UppASD, classical Heisenberg Monte Carlo temperature scan with the model's ground state and spin waves (2 spins and 6 couplings per cell, supercells of some thousands of spins): 15 s on 16 vCPUs (AMD EPYC).", "Together these used 77 vCPU-minutes."]}}